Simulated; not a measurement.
{"formula": "C30H24CdN4O8", "space_group": "P-1", "property": "band gap", "method": {"name": "HSE06, without phonons or spin–orbit coupling, but for the values that name the coupling", "program": "dft", "known_error": "In our tests on 150 semiconductors to which it gave 1 to 4 eV, HSE06 missed the measured gap by 0.3 eV on average, and was up to about 1 eV too narrow in ionic ones."}, "notes": ["Coordinates of k are in the reciprocal axes of the conventional cell."], "values": {"band_gap_eV": 3.36, "gap_type": "indirect, but nearly direct", "valence_top_at": "zone-boundary point k = (−0.5, 0.5, 0.5)", "conduction_bottom_at": "zone-boundary point k = (0.5, 0, 0)", "least_direct_gap_eV": 3.38, "least_direct_gap_at": "zone-boundary point k = (0.5, 0, 0)", "band_gap_with_spin_orbit_eV": 3.36}, "structure": {"cell": {"a": 8.487, "b": 9.474, "c": 9.407, "alpha": 103.8, "beta": 103.28, "gamma": 108.87}, "sites": [["N", "2i", 0.0119, 0.8121, 0.8019], ["N", "2i", 0.1823, 0.9209, 0.4689], ["H", "2i", 0.0652, 0.7286, 0.1784], ["H", "2i", 0.0662, 0.9181, 0.4028], ["H", "2i", 0.1742, 0.1632, 0.3626], ["H", "2i", 0.1931, 0.1882, 0.8497], ["H", "2i", 0.1934, 0.3782, 0.579], ["H", "2i", 0.179, 0.5277, 0.0798], ["H", "2i", 0.2053, 0.5576, 0.747], ["H", "2i", 0.2012, 0.7732, 0.9493], ["H", "2i", 0.2868, 0.2427, 0.0314], ["H", "2i", 0.4194, 0.4955, 0.2566], ["H", "2i", 0.4435, 0.0875, 0.8413], ["H", "2i", 0.4552, 0.3391, 0.4656], ["Cd", "1a", 0, 0, 0], ["C", "2i", 0.0025, 0.565, 0.5631], ["C", "2i", 0.0947, 0.2306, 0.3435], ["C", "2i", 0.1043, 0.3522, 0.4647], ["C", "2i", 0.1149, 0.612, 0.7154], ["C", "2i", 0.1153, 0.7343, 0.8302], ["C", "2i", 0.1712, 0.7143, 0.255], ["C", "2i", 0.2359, 0.6036, 0.2007], ["C", "2i", 0.2455, 0.0197, 0.6193], ["C", "2i", 0.2451, 0.8107, 0.4116], ["C", "2i", 0.3724, 0.585, 0.3005], ["C", "2i", 0.3829, 0.794, 0.5141], ["C", "2i", 0.3905, 0.008, 0.7219], ["C", "2i", 0.4058, 0.1222, 0.2116], ["C", "2i", 0.4434, 0.6781, 0.4553], ["C", "2i", 0.4532, 0.8965, 0.6728], ["O", "2i", 0.1756, 0.221, 0.9506], ["O", "2i", 0.1737, 0.1123, 0.6604], ["O", "2i", 0.2546, 0.0105, 0.1611], ["O", "2i", 0.4513, 0.2449, 0.1764]], "relaxed_in": "r²SCAN+rVV10", "starting_structure": "a measured one from the Crystallography Open Database"}, "ground_state": {"method": "r²SCAN+rVV10", "program": "dft", "energy_above_hull_meV_per_atom": 167, "band_gap_eV": 2.62, "magnetic_order": "none"}, "notes_on_the_results": {"notes": ["Spin–orbit coupling doesn't change the gap in r²SCAN on this structure, and so is taken not to change HSE06's."]}, "run_times": {"this_property": ["HSE06 single point with band energies (67 atoms, 18 k-points, bands at 6 k-points): 44 s on 32 vCPUs (AMD EPYC).", "r²SCAN single point, 2 runs (67 atoms): 13 s (18 k-points) and 32 s (80 k-points) on 16 vCPUs (AMD EPYC).", "r²SCAN single point with band energies, 2 runs (67 atoms, 18 k-points): 21 s (bands at 37 k-points) and 30 s (bands at 82 k-points) on 16 vCPUs (AMD EPYC).", "r²SCAN+SOC single point with band energies (67 atoms, 18 k-points, with a search for the band edges over many further k-points): 36 s on 16 vCPUs (AMD EPYC).", "Together these used 59 vCPU-minutes.", "Of these, the runs added for a study of the band edges with spin–orbit coupling (methods run: r²SCAN, r²SCAN+SOC) used 35 vCPU-minutes.", "A calculation may also rest on runs that weren't added for it."]}}